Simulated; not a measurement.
{"what_changes": "both electrodes", "about": "These values are gathered from the members' own records, and the series may have further members that aren't given here. A pair of members is compared in the methods that have both. The methods disagree on it if two put it in opposite orders, each by more than any stated margin, and it's otherwise too close to tell if one is within that margin. Signs are counted likewise. A percentage is null where the mean size is within the margin. Agreement between methods doesn't show that they're right.", "quantities": [{"quantity": "the electron barrier at the top electrode, with the polarisation pointing towards it, with HSE06's band edges, in eV", "methods_and_checks": ["Each is a shorted, periodic stack at 0 K, relaxed in r²SCAN+rVV10 in VASP from one domain, with interfaces that the learned potential PET-MAD proposed. The other methods are single points on that structure. The electrodes are strained onto the film, by amounts and in cells that can differ between members. An alloy is one ordered arrangement. A stack with an electrode of pure Fe, Co or Ni has collinear spin, and any other has no spin, even if it's magnetic. A barrier is the distance from the Fermi level to the film's band edge, extrapolated to its outermost cations along the straight line of the electrostatic potential at its middle's atoms, whose slope is the field. In a polar (001) fluorite that line is fitted with a tail from each face, which falls to 31% a plane, so its field is the one that the middle would have without the faces' distortions. The values with HSE06's edges are r²SCAN+rVV10's, moved by HSE06's shift of the edge in the film's bulk, so for one bulk their changes are r²SCAN+rVV10's own. These ideal interfaces miss our marks against measured ones, which are rough, oxidised and full of defects. Our 52 barriers with HSE06's edges are a mean of 0.6 eV (28%) off, counting three that we couldn't calculate as wholly wrong, and their changes between electrodes 0.47 eV (94%), with 71% of signs right. In GaN the Fermi level always came out too near the valence band, by up to 1.2 eV. In our own tests, HSE06 in the whole stack differed from its edges alone by a mean of 0.15 eV, and by up to 0.7 (25%). An electrode twice as thick moved two stacks' barriers by up to 0.07 eV (3%), and Quantum ESPRESSO matched VASP's PBEsol barriers to a mean of 0.01 eV (under 1%). Faces of nearly the same energy can have very different barriers, and the search can miss a lower one. Between HfO₂, Hf₀.₅Zr₀.₅O₂ and ZrO₂ on one electrode, beyond the usual shift between those films, 30% of the barriers differed by over 0.25 eV (14% of their mean), and the worst by 2.5 eV, which can reverse the change on switching. So such a difference may come from the face that was found, and not from the film or electrode."], "members": [{"member": "Ir(111)", "note": "Its cell has 45 Å², with an electrode strained by up to 2%. It has doubts on the k-mesh.", "HSE06's edges on r²SCAN+rVV10's line-up": 2.72}, {"member": "Pt(111)", "note": "Its cell has 45 Å², with an electrode strained by up to 3%. It has doubts on a distorted electrode and the k-mesh.", "HSE06's edges on r²SCAN+rVV10's line-up": 2.52}, {"member": "Rh(111)", "note": "Its cell has 45 Å², with an electrode strained by up to 3%. It has doubts on the k-mesh.", "HSE06's edges on r²SCAN+rVV10's line-up": 2.77}, {"member": "Ru(0001)", "note": "Its cell has 45 Å², with an electrode strained by up to 3%.", "HSE06's edges on r²SCAN+rVV10's line-up": 2.59}]}, {"quantity": "the electron barrier at the top electrode, with the polarisation pointing towards it, in eV", "methods_and_checks": ["Each is a shorted, periodic stack at 0 K, relaxed in r²SCAN+rVV10 in VASP from one domain, with interfaces that the learned potential PET-MAD proposed. The other methods are single points on that structure. The electrodes are strained onto the film, by amounts and in cells that can differ between members. An alloy is one ordered arrangement. A stack with an electrode of pure Fe, Co or Ni has collinear spin, and any other has no spin, even if it's magnetic. A barrier is the distance from the Fermi level to the film's band edge, extrapolated to its outermost cations along the straight line of the electrostatic potential at its middle's atoms, whose slope is the field. In a polar (001) fluorite that line is fitted with a tail from each face, which falls to 31% a plane, so its field is the one that the middle would have without the faces' distortions. These ideal interfaces miss our marks against measured ones, which are rough, oxidised and full of defects. Our 52 barriers with HSE06's edges are a mean of 0.6 eV (28%) off, counting three that we couldn't calculate as wholly wrong, and their changes between electrodes 0.47 eV (94%), with 71% of signs right. In GaN the Fermi level always came out too near the valence band, by up to 1.2 eV. In our own tests, HSE06 in the whole stack differed from its edges alone by a mean of 0.15 eV, and by up to 0.7 (25%). An electrode twice as thick moved two stacks' barriers by up to 0.07 eV (3%), and Quantum ESPRESSO matched VASP's PBEsol barriers to a mean of 0.01 eV (under 1%). Faces of nearly the same energy can have very different barriers, and the search can miss a lower one. Between HfO₂, Hf₀.₅Zr₀.₅O₂ and ZrO₂ on one electrode, beyond the usual shift between those films, 30% of the barriers differed by over 0.25 eV (14% of their mean), and the worst by 2.5 eV, which can reverse the change on switching. So such a difference may come from the face that was found, and not from the film or electrode."], "members": [{"member": "Ir(111)", "note": "Its cell has 45 Å², with an electrode strained by up to 2%. It has doubts on the k-mesh.", "r²SCAN+rVV10": 2.3, "PBEsol": 1.99, "LDA": 1.94, "RPBE": 2.06, "TASK": 2.74}, {"member": "Pt(111)", "note": "Its cell has 45 Å², with an electrode strained by up to 3%. It has doubts on a distorted electrode and the k-mesh.", "r²SCAN+rVV10": 2.1, "PBEsol": 1.83, "LDA": 1.78, "RPBE": 1.88, "TASK": 2.52}, {"member": "Rh(111)", "note": "Its cell has 45 Å², with an electrode strained by up to 3%. It has doubts on the k-mesh.", "r²SCAN+rVV10": 2.35, "PBEsol": 2.02, "LDA": 2.01, "RPBE": 2.12, "TASK": 2.78}, {"member": "Ru(0001)", "note": "Its cell has 45 Å², with an electrode strained by up to 3%.", "r²SCAN+rVV10": 2.16, "PBEsol": 1.88, "LDA": 1.83, "RPBE": 1.94, "TASK": 2.56}], "agreement": {"margin": 0.05, "all methods": {"on_each_member's_sign": {"agree": 4, "disagree": 0}, "on_each_pair's_order": {"agree": 4, "disagree": 0, "too_close_to_tell": 2}}, "PBEsol against r²SCAN+rVV10": {"on_each_member's_sign": {"agree": 4, "disagree": 0}, "on_each_pair's_order": {"agree": 4, "disagree": 0, "too_close_to_tell": 2}, "mean_difference": -0.298, "mean_absolute_difference_as_percent_of_the_mean_size": 13.4, "mean_absolute_difference_in_changes_between_members_as_percent_of_their_mean_size": 23.6}, "LDA against r²SCAN+rVV10": {"on_each_member's_sign": {"agree": 4, "disagree": 0}, "on_each_pair's_order": {"agree": 4, "disagree": 0, "too_close_to_tell": 2}, "mean_difference": -0.338, "mean_absolute_difference_as_percent_of_the_mean_size": 15.2, "mean_absolute_difference_in_changes_between_members_as_percent_of_their_mean_size": 14.6}, "RPBE against r²SCAN+rVV10": {"on_each_member's_sign": {"agree": 4, "disagree": 0}, "on_each_pair's_order": {"agree": 5, "disagree": 0, "too_close_to_tell": 1}, "mean_difference": -0.228, "mean_absolute_difference_as_percent_of_the_mean_size": 10.2, "mean_absolute_difference_in_changes_between_members_as_percent_of_their_mean_size": 7.9}, "TASK against r²SCAN+rVV10": {"on_each_member's_sign": {"agree": 4, "disagree": 0}, "on_each_pair's_order": {"agree": 4, "disagree": 0, "too_close_to_tell": 2}, "mean_difference": 0.422, "mean_absolute_difference_as_percent_of_the_mean_size": 19.0, "mean_absolute_difference_in_changes_between_members_as_percent_of_their_mean_size": 14.6}}}, {"quantity": "the electron barrier at the top electrode, with the polarisation pointing away from it, with HSE06's band edges, in eV", "methods_and_checks": ["Each is a shorted, periodic stack at 0 K, relaxed in r²SCAN+rVV10 in VASP from one domain, with interfaces that the learned potential PET-MAD proposed. The other methods are single points on that structure. The electrodes are strained onto the film, by amounts and in cells that can differ between members. An alloy is one ordered arrangement. A stack with an electrode of pure Fe, Co or Ni has collinear spin, and any other has no spin, even if it's magnetic. A barrier is the distance from the Fermi level to the film's band edge, extrapolated to its outermost cations along the straight line of the electrostatic potential at its middle's atoms, whose slope is the field. In a polar (001) fluorite that line is fitted with a tail from each face, which falls to 31% a plane, so its field is the one that the middle would have without the faces' distortions. The values with HSE06's edges are r²SCAN+rVV10's, moved by HSE06's shift of the edge in the film's bulk, so for one bulk their changes are r²SCAN+rVV10's own. These ideal interfaces miss our marks against measured ones, which are rough, oxidised and full of defects. Our 52 barriers with HSE06's edges are a mean of 0.6 eV (28%) off, counting three that we couldn't calculate as wholly wrong, and their changes between electrodes 0.47 eV (94%), with 71% of signs right. In GaN the Fermi level always came out too near the valence band, by up to 1.2 eV. In our own tests, HSE06 in the whole stack differed from its edges alone by a mean of 0.15 eV, and by up to 0.7 (25%). An electrode twice as thick moved two stacks' barriers by up to 0.07 eV (3%), and Quantum ESPRESSO matched VASP's PBEsol barriers to a mean of 0.01 eV (under 1%). Faces of nearly the same energy can have very different barriers, and the search can miss a lower one. Between HfO₂, Hf₀.₅Zr₀.₅O₂ and ZrO₂ on one electrode, beyond the usual shift between those films, 30% of the barriers differed by over 0.25 eV (14% of their mean), and the worst by 2.5 eV, which can reverse the change on switching. So such a difference may come from the face that was found, and not from the film or electrode."], "members": [{"member": "Ir(111)", "note": "Its cell has 45 Å², with an electrode strained by up to 2%. It has doubts on the k-mesh.", "HSE06's edges on r²SCAN+rVV10's line-up": 3.25}, {"member": "Pt(111)", "note": "Its cell has 45 Å², with an electrode strained by up to 3%. It has doubts on a distorted electrode and the k-mesh.", "HSE06's edges on r²SCAN+rVV10's line-up": 3.26}, {"member": "Rh(111)", "note": "Its cell has 45 Å², with an electrode strained by up to 3%. It has doubts on the k-mesh.", "HSE06's edges on r²SCAN+rVV10's line-up": 3.09}, {"member": "Ru(0001)", "note": "Its cell has 45 Å², with an electrode strained by up to 3%.", "HSE06's edges on r²SCAN+rVV10's line-up": 2.54}]}, {"quantity": "the electron barrier at the top electrode, with the polarisation pointing away from it, in eV", "methods_and_checks": ["Each is a shorted, periodic stack at 0 K, relaxed in r²SCAN+rVV10 in VASP from one domain, with interfaces that the learned potential PET-MAD proposed. The other methods are single points on that structure. The electrodes are strained onto the film, by amounts and in cells that can differ between members. An alloy is one ordered arrangement. A stack with an electrode of pure Fe, Co or Ni has collinear spin, and any other has no spin, even if it's magnetic. A barrier is the distance from the Fermi level to the film's band edge, extrapolated to its outermost cations along the straight line of the electrostatic potential at its middle's atoms, whose slope is the field. In a polar (001) fluorite that line is fitted with a tail from each face, which falls to 31% a plane, so its field is the one that the middle would have without the faces' distortions. These ideal interfaces miss our marks against measured ones, which are rough, oxidised and full of defects. Our 52 barriers with HSE06's edges are a mean of 0.6 eV (28%) off, counting three that we couldn't calculate as wholly wrong, and their changes between electrodes 0.47 eV (94%), with 71% of signs right. In GaN the Fermi level always came out too near the valence band, by up to 1.2 eV. In our own tests, HSE06 in the whole stack differed from its edges alone by a mean of 0.15 eV, and by up to 0.7 (25%). An electrode twice as thick moved two stacks' barriers by up to 0.07 eV (3%), and Quantum ESPRESSO matched VASP's PBEsol barriers to a mean of 0.01 eV (under 1%). Faces of nearly the same energy can have very different barriers, and the search can miss a lower one. Between HfO₂, Hf₀.₅Zr₀.₅O₂ and ZrO₂ on one electrode, beyond the usual shift between those films, 30% of the barriers differed by over 0.25 eV (14% of their mean), and the worst by 2.5 eV, which can reverse the change on switching. So such a difference may come from the face that was found, and not from the film or electrode."], "members": [{"member": "Ir(111)", "note": "Its cell has 45 Å², with an electrode strained by up to 2%. It has doubts on the k-mesh.", "r²SCAN+rVV10": 2.83, "PBEsol": 2.47, "LDA": 2.41, "RPBE": 2.54, "TASK": 3.34}, {"member": "Pt(111)", "note": "Its cell has 45 Å², with an electrode strained by up to 3%. It has doubts on a distorted electrode and the k-mesh.", "r²SCAN+rVV10": 2.84, "PBEsol": 2.51, "LDA": 2.46, "RPBE": 2.58, "TASK": 3.37}, {"member": "Rh(111)", "note": "Its cell has 45 Å², with an electrode strained by up to 3%. It has doubts on the k-mesh.", "r²SCAN+rVV10": 2.66, "PBEsol": 2.34, "LDA": 2.29, "RPBE": 2.4, "TASK": 3.11}, {"member": "Ru(0001)", "note": "Its cell has 45 Å², with an electrode strained by up to 3%.", "r²SCAN+rVV10": 2.12, "PBEsol": 1.82, "LDA": 1.77, "RPBE": 1.89, "TASK": 2.52}], "agreement": {"margin": 0.05, "all methods": {"on_each_member's_sign": {"agree": 4, "disagree": 0}, "on_each_pair's_order": {"agree": 5, "disagree": 0, "too_close_to_tell": 1}}, "PBEsol against r²SCAN+rVV10": {"on_each_member's_sign": {"agree": 4, "disagree": 0}, "on_each_pair's_order": {"agree": 5, "disagree": 0, "too_close_to_tell": 1}, "mean_difference": -0.328, "mean_absolute_difference_as_percent_of_the_mean_size": 12.5, "mean_absolute_difference_in_changes_between_members_as_percent_of_their_mean_size": 8.2}, "LDA against r²SCAN+rVV10": {"on_each_member's_sign": {"agree": 4, "disagree": 0}, "on_each_pair's_order": {"agree": 5, "disagree": 0, "too_close_to_tell": 1}, "mean_difference": -0.38, "mean_absolute_difference_as_percent_of_the_mean_size": 14.5, "mean_absolute_difference_in_changes_between_members_as_percent_of_their_mean_size": 9.4}, "RPBE against r²SCAN+rVV10": {"on_each_member's_sign": {"agree": 4, "disagree": 0}, "on_each_pair's_order": {"agree": 5, "disagree": 0, "too_close_to_tell": 1}, "mean_difference": -0.26, "mean_absolute_difference_as_percent_of_the_mean_size": 10.0, "mean_absolute_difference_in_changes_between_members_as_percent_of_their_mean_size": 7.7}, "TASK against r²SCAN+rVV10": {"on_each_member's_sign": {"agree": 4, "disagree": 0}, "on_each_pair's_order": {"agree": 5, "disagree": 0, "too_close_to_tell": 1}, "mean_difference": 0.472, "mean_absolute_difference_as_percent_of_the_mean_size": 18.1, "mean_absolute_difference_in_changes_between_members_as_percent_of_their_mean_size": 19.3}}}, {"quantity": "the upward polarisation in the film's middle, as a share of the bulk's at the same strain, after relaxing from the upward state", "methods_and_checks": ["Each is a shorted, periodic stack at 0 K, relaxed in r²SCAN+rVV10 in VASP from one domain, with interfaces that the learned potential PET-MAD proposed. The other methods are single points on that structure. The electrodes are strained onto the film, by amounts and in cells that can differ between members. An alloy is one ordered arrangement. A stack with an electrode of pure Fe, Co or Ni has collinear spin, and any other has no spin, even if it's magnetic. The barriers' changes on switching also miss our mark. Eight are a mean of 0.7 eV (130%) from measured ones, which is worse than guessing no change. SrRuO₃'s screening length on BaTiO₃ is 2.1 and 3.4 times two measured ones. An electrode twice as thick moved two stacks' changes by 0.05 eV (14 and 10%). Faces of nearly the same energy can have very different barriers, and the search can miss a lower one. Between HfO₂, Hf₀.₅Zr₀.₅O₂ and ZrO₂ on one electrode, beyond the usual shift between those films, 30% of the barriers differed by over 0.25 eV (14% of their mean), and the worst by 2.5 eV, which can reverse the change on switching. So such a difference may come from the face that was found, and not from the film or electrode."], "members": [{"member": "Ir(111)", "note": "Its cell has 45 Å², with an electrode strained by up to 2%. It has doubts on the k-mesh.", "r²SCAN+rVV10": 1.11}, {"member": "Pt(111)", "note": "Its cell has 45 Å², with an electrode strained by up to 3%. It has doubts on a distorted electrode and the k-mesh.", "r²SCAN+rVV10": 0.91}, {"member": "Rh(111)", "note": "Its cell has 45 Å², with an electrode strained by up to 3%. It has doubts on the k-mesh.", "r²SCAN+rVV10": 1.13}, {"member": "Ru(0001)", "note": "Its cell has 45 Å², with an electrode strained by up to 3%.", "r²SCAN+rVV10": 1.16}]}, {"quantity": "the downward polarisation in the film's middle, as a share of the bulk's at the same strain, after relaxing from the downward state", "methods_and_checks": ["Each is a shorted, periodic stack at 0 K, relaxed in r²SCAN+rVV10 in VASP from one domain, with interfaces that the learned potential PET-MAD proposed. The other methods are single points on that structure. The electrodes are strained onto the film, by amounts and in cells that can differ between members. An alloy is one ordered arrangement. A stack with an electrode of pure Fe, Co or Ni has collinear spin, and any other has no spin, even if it's magnetic. The barriers' changes on switching also miss our mark. Eight are a mean of 0.7 eV (130%) from measured ones, which is worse than guessing no change. SrRuO₃'s screening length on BaTiO₃ is 2.1 and 3.4 times two measured ones. An electrode twice as thick moved two stacks' changes by 0.05 eV (14 and 10%). Faces of nearly the same energy can have very different barriers, and the search can miss a lower one. Between HfO₂, Hf₀.₅Zr₀.₅O₂ and ZrO₂ on one electrode, beyond the usual shift between those films, 30% of the barriers differed by over 0.25 eV (14% of their mean), and the worst by 2.5 eV, which can reverse the change on switching. So such a difference may come from the face that was found, and not from the film or electrode."], "members": [{"member": "Ir(111)", "note": "Its cell has 45 Å², with an electrode strained by up to 2%. It has doubts on the k-mesh.", "r²SCAN+rVV10": 0.81}, {"member": "Pt(111)", "note": "Its cell has 45 Å², with an electrode strained by up to 3%. It has doubts on a distorted electrode and the k-mesh.", "r²SCAN+rVV10": 0.82}, {"member": "Rh(111)", "note": "Its cell has 45 Å², with an electrode strained by up to 3%. It has doubts on the k-mesh.", "r²SCAN+rVV10": 0.83}, {"member": "Ru(0001)", "note": "Its cell has 45 Å², with an electrode strained by up to 3%.", "r²SCAN+rVV10": 0.96}]}, {"quantity": "the top electrode's electron barrier with the polarisation pointing away from it, less that with it pointing towards it, in eV", "methods_and_checks": ["Each is a shorted, periodic stack at 0 K, relaxed in r²SCAN+rVV10 in VASP from one domain, with interfaces that the learned potential PET-MAD proposed. The other methods are single points on that structure. The electrodes are strained onto the film, by amounts and in cells that can differ between members. An alloy is one ordered arrangement. A stack with an electrode of pure Fe, Co or Ni has collinear spin, and any other has no spin, even if it's magnetic. A barrier is the distance from the Fermi level to the film's band edge, extrapolated to its outermost cations along the straight line of the electrostatic potential at its middle's atoms, whose slope is the field. In a polar (001) fluorite that line is fitted with a tail from each face, which falls to 31% a plane, so its field is the one that the middle would have without the faces' distortions. A cubic electrode on a perovskite starts from one registry in both polarities, and otherwise each polarity has its own lowest interfaces. A change in their bonding can outweigh the imperfect screening, and reverse the sign. The barriers' changes on switching also miss our mark. Eight are a mean of 0.7 eV (130%) from measured ones, which is worse than guessing no change. SrRuO₃'s screening length on BaTiO₃ is 2.1 and 3.4 times two measured ones. An electrode twice as thick moved two stacks' changes by 0.05 eV (14 and 10%). Faces of nearly the same energy can have very different barriers, and the search can miss a lower one. Between HfO₂, Hf₀.₅Zr₀.₅O₂ and ZrO₂ on one electrode, beyond the usual shift between those films, 30% of the barriers differed by over 0.25 eV (14% of their mean), and the worst by 2.5 eV, which can reverse the change on switching. So such a difference may come from the face that was found, and not from the film or electrode."], "members": [{"member": "Ir(111)", "note": "Its cell has 45 Å², with an electrode strained by up to 2%. It has doubts on the k-mesh."}, {"member": "Pt(111)", "note": "Its cell has 45 Å², with an electrode strained by up to 3%. It has doubts on a distorted electrode and the k-mesh.", "r²SCAN+rVV10": 0.75, "PBEsol": 0.69, "LDA": 0.69, "RPBE": 0.7, "TASK": 0.86}, {"member": "Rh(111)", "note": "Its cell has 45 Å², with an electrode strained by up to 3%. It has doubts on the k-mesh.", "r²SCAN+rVV10": 0.31, "PBEsol": 0.32, "LDA": 0.28, "RPBE": 0.29, "TASK": 0.34}, {"member": "Ru(0001)", "note": "Its cell has 45 Å², with an electrode strained by up to 3%.", "r²SCAN+rVV10": -0.05, "PBEsol": -0.06, "LDA": -0.05, "RPBE": -0.05, "TASK": -0.04}]}, {"quantity": "the top electrode's effective screening length, in Å", "methods_and_checks": ["Each is a shorted, periodic stack at 0 K, relaxed in r²SCAN+rVV10 in VASP from one domain, with interfaces that the learned potential PET-MAD proposed. The other methods are single points on that structure. The electrodes are strained onto the film, by amounts and in cells that can differ between members. An alloy is one ordered arrangement. A stack with an electrode of pure Fe, Co or Ni has collinear spin, and any other has no spin, even if it's magnetic. A barrier is the distance from the Fermi level to the film's band edge, extrapolated to its outermost cations along the straight line of the electrostatic potential at its middle's atoms, whose slope is the field. In a polar (001) fluorite that line is fitted with a tail from each face, which falls to 31% a plane, so its field is the one that the middle would have without the faces' distortions. The effective screening length is ε₀ times the barrier's change on switching, over the displacement field's. A cubic electrode on a perovskite starts from one registry in both polarities, and otherwise each polarity has its own lowest interfaces. A change in their bonding can outweigh the imperfect screening, and reverse the sign. The barriers' changes on switching also miss our mark. Eight are a mean of 0.7 eV (130%) from measured ones, which is worse than guessing no change. SrRuO₃'s screening length on BaTiO₃ is 2.1 and 3.4 times two measured ones. An electrode twice as thick moved two stacks' changes by 0.05 eV (14 and 10%). Faces of nearly the same energy can have very different barriers, and the search can miss a lower one. Between HfO₂, Hf₀.₅Zr₀.₅O₂ and ZrO₂ on one electrode, beyond the usual shift between those films, 30% of the barriers differed by over 0.25 eV (14% of their mean), and the worst by 2.5 eV, which can reverse the change on switching. So such a difference may come from the face that was found, and not from the film or electrode."], "members": [{"member": "Ir(111)", "note": "Its cell has 45 Å², with an electrode strained by up to 2%. It has doubts on the k-mesh."}, {"member": "Pt(111)", "note": "Its cell has 45 Å², with an electrode strained by up to 3%. It has doubts on a distorted electrode and the k-mesh.", "r²SCAN+rVV10": 0.125}, {"member": "Rh(111)", "note": "Its cell has 45 Å², with an electrode strained by up to 3%. It has doubts on the k-mesh.", "r²SCAN+rVV10": 0.045}, {"member": "Ru(0001)", "note": "Its cell has 45 Å², with an electrode strained by up to 3%.", "r²SCAN+rVV10": -0.006}]}, {"quantity": "the built-in voltage, as the top's electron barrier less the bottom's at no displacement field, in V", "methods_and_checks": ["Each is a shorted, periodic stack at 0 K, relaxed in r²SCAN+rVV10 in VASP from one domain, with interfaces that the learned potential PET-MAD proposed. The other methods are single points on that structure. The electrodes are strained onto the film, by amounts and in cells that can differ between members. An alloy is one ordered arrangement. A stack with an electrode of pure Fe, Co or Ni has collinear spin, and any other has no spin, even if it's magnetic. A barrier is the distance from the Fermi level to the film's band edge, extrapolated to its outermost cations along the straight line of the electrostatic potential at its middle's atoms, whose slope is the field. In a polar (001) fluorite that line is fitted with a tail from each face, which falls to 31% a plane, so its field is the one that the middle would have without the faces' distortions. The four built-in voltages that we checked against measurements were a mean of 1.3 V (about 190%) off, and two had the wrong sign. Faces of nearly the same energy can have very different barriers, and the search can miss a lower one. Between HfO₂, Hf₀.₅Zr₀.₅O₂ and ZrO₂ on one electrode, beyond the usual shift between those films, 30% of the barriers differed by over 0.25 eV (14% of their mean), and the worst by 2.5 eV, which can reverse the change on switching. So such a difference may come from the face that was found, and not from the film or electrode."], "members": [{"member": "Ir(111)", "note": "Its cell has 45 Å², with an electrode strained by up to 2%. It has doubts on the k-mesh.", "r²SCAN+rVV10": 0.36, "PBEsol": 0.33, "LDA": 0.34, "RPBE": 0.33, "TASK": 0.41}, {"member": "Pt(111)", "note": "Its cell has 45 Å², with an electrode strained by up to 3%. It has doubts on a distorted electrode and the k-mesh.", "r²SCAN+rVV10": 0.09, "PBEsol": 0.09, "LDA": 0.09, "RPBE": 0.09, "TASK": 0.11}, {"member": "Rh(111)", "note": "Its cell has 45 Å², with an electrode strained by up to 3%. It has doubts on the k-mesh.", "r²SCAN+rVV10": 0.38, "PBEsol": 0.34, "LDA": 0.35, "RPBE": 0.35, "TASK": 0.42}, {"member": "Ru(0001)", "note": "Its cell has 45 Å², with an electrode strained by up to 3%.", "r²SCAN+rVV10": 0.18, "PBEsol": 0.16, "LDA": 0.17, "RPBE": 0.16, "TASK": 0.21}], "agreement": {"margin": 0.05, "all methods": {"on_each_member's_sign": {"agree": 4, "disagree": 0}, "on_each_pair's_order": {"agree": 5, "disagree": 0, "too_close_to_tell": 1}}, "PBEsol against r²SCAN+rVV10": {"on_each_member's_sign": {"agree": 4, "disagree": 0}, "on_each_pair's_order": {"agree": 5, "disagree": 0, "too_close_to_tell": 1}, "mean_difference": -0.0225, "mean_absolute_difference_as_percent_of_the_mean_size": 8.9, "mean_absolute_difference_in_changes_between_members_as_percent_of_their_mean_size": 12.4}, "LDA against r²SCAN+rVV10": {"on_each_member's_sign": {"agree": 4, "disagree": 0}, "on_each_pair's_order": {"agree": 5, "disagree": 0, "too_close_to_tell": 1}, "mean_difference": -0.015, "mean_absolute_difference_as_percent_of_the_mean_size": 5.9, "mean_absolute_difference_in_changes_between_members_as_percent_of_their_mean_size": 9.5}, "RPBE against r²SCAN+rVV10": {"on_each_member's_sign": {"agree": 4, "disagree": 0}, "on_each_pair's_order": {"agree": 5, "disagree": 0, "too_close_to_tell": 1}, "mean_difference": -0.02, "mean_absolute_difference_as_percent_of_the_mean_size": 7.9, "mean_absolute_difference_in_changes_between_members_as_percent_of_their_mean_size": 9.5}, "TASK against r²SCAN+rVV10": {"on_each_member's_sign": {"agree": 4, "disagree": 0}, "on_each_pair's_order": {"agree": 5, "disagree": 0, "too_close_to_tell": 1}, "mean_difference": 0.035, "mean_absolute_difference_as_percent_of_the_mean_size": 13.9, "mean_absolute_difference_in_changes_between_members_as_percent_of_their_mean_size": 9.5}}}, {"quantity": "the energy polarised upwards less downwards, in J/m²", "methods_and_checks": ["Each is a shorted, periodic stack at 0 K, relaxed in r²SCAN+rVV10 in VASP from one domain, with interfaces that the learned potential PET-MAD proposed. The other methods are single points on that structure. The electrodes are strained onto the film, by amounts and in cells that can differ between members. An alloy is one ordered arrangement. A stack with an electrode of pure Fe, Co or Ni has collinear spin, and any other has no spin, even if it's magnetic. These energies have no measured values to be checked against. Faces of nearly the same energy can have very different barriers, and the search can miss a lower one. Between HfO₂, Hf₀.₅Zr₀.₅O₂ and ZrO₂ on one electrode, beyond the usual shift between those films, 30% of the barriers differed by over 0.25 eV (14% of their mean), and the worst by 2.5 eV, which can reverse the change on switching. So such a difference may come from the face that was found, and not from the film or electrode."]}, {"quantity": "the energy of the change, with the film polarised upwards, in eV for each atom or OH added, removed or replaced, against the gases' molecules", "methods_and_checks": ["Each is a shorted, periodic stack at 0 K, relaxed in r²SCAN+rVV10 in VASP from one domain, with interfaces that the learned potential PET-MAD proposed. The other methods are single points on that structure. The electrodes are strained onto the film, by amounts and in cells that can differ between members. An alloy is one ordered arrangement. A stack with an electrode of pure Fe, Co or Ni has collinear spin, and any other has no spin, even if it's magnetic. These energies have no measured values to be checked against. Faces of nearly the same energy can have very different barriers, and the search can miss a lower one. Between HfO₂, Hf₀.₅Zr₀.₅O₂ and ZrO₂ on one electrode, beyond the usual shift between those films, 30% of the barriers differed by over 0.25 eV (14% of their mean), and the worst by 2.5 eV, which can reverse the change on switching. So such a difference may come from the face that was found, and not from the film or electrode."], "members": [{"member": "Ir(111)", "note": "Its cell has 45 Å², with an electrode strained by up to 2%. It has doubts on the k-mesh.", "r²SCAN+rVV10": 0.1, "PBEsol": 0.08, "LDA": -0.22, "RPBE": 0.67}, {"member": "Pt(111)", "note": "Its cell has 45 Å², with an electrode strained by up to 3%. It has doubts on a distorted electrode and the k-mesh.", "r²SCAN+rVV10": 0.89, "PBEsol": 0.82, "LDA": 0.62, "RPBE": 1.04}, {"member": "Rh(111)", "note": "Its cell has 45 Å², with an electrode strained by up to 3%. It has doubts on the k-mesh.", "r²SCAN+rVV10": -0.38, "PBEsol": -0.33, "LDA": -0.65, "RPBE": 0.33}, {"member": "Ru(0001)", "note": "Its cell has 45 Å², with an electrode strained by up to 3%.", "r²SCAN+rVV10": -1.15, "PBEsol": -1.11, "LDA": -1.45, "RPBE": -0.42}], "agreement": {"margin": 0.05, "all methods": {"on_each_member's_sign": {"agree": 2, "disagree": 2}, "on_each_pair's_order": {"agree": 6, "disagree": 0}}, "PBEsol against r²SCAN+rVV10": {"on_each_member's_sign": {"agree": 4, "disagree": 0}, "on_each_pair's_order": {"agree": 6, "disagree": 0}, "mean_difference": 0.0, "mean_absolute_difference_as_percent_of_the_mean_size": 7.1, "mean_absolute_difference_in_changes_between_members_as_percent_of_their_mean_size": 6.4}, "LDA against r²SCAN+rVV10": {"on_each_member's_sign": {"agree": 3, "disagree": 1}, "on_each_pair's_order": {"agree": 6, "disagree": 0}, "mean_difference": -0.29, "mean_absolute_difference_as_percent_of_the_mean_size": 46.0, "mean_absolute_difference_in_changes_between_members_as_percent_of_their_mean_size": 2.7}, "RPBE against r²SCAN+rVV10": {"on_each_member's_sign": {"agree": 3, "disagree": 1}, "on_each_pair's_order": {"agree": 6, "disagree": 0}, "mean_difference": 0.54, "mean_absolute_difference_as_percent_of_the_mean_size": 85.7, "mean_absolute_difference_in_changes_between_members_as_percent_of_their_mean_size": 28.5}}}, {"quantity": "the energy of the change, with the film polarised downwards, in eV for each atom or OH added, removed or replaced, against the gases' molecules", "methods_and_checks": ["Each is a shorted, periodic stack at 0 K, relaxed in r²SCAN+rVV10 in VASP from one domain, with interfaces that the learned potential PET-MAD proposed. The other methods are single points on that structure. The electrodes are strained onto the film, by amounts and in cells that can differ between members. An alloy is one ordered arrangement. A stack with an electrode of pure Fe, Co or Ni has collinear spin, and any other has no spin, even if it's magnetic. These energies have no measured values to be checked against. Faces of nearly the same energy can have very different barriers, and the search can miss a lower one. Between HfO₂, Hf₀.₅Zr₀.₅O₂ and ZrO₂ on one electrode, beyond the usual shift between those films, 30% of the barriers differed by over 0.25 eV (14% of their mean), and the worst by 2.5 eV, which can reverse the change on switching. So such a difference may come from the face that was found, and not from the film or electrode."]}]}